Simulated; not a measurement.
{"formula": "MnNi2Al3", "space_group": "P4/mmm", "property": "relaxed structure and formation energy", "method": {"name": "r²SCAN", "program": "dft", "known_error": "On magnetic metals in our tests, it missed measured formation enthalpies by 0.08 eV per atom and volumes by 2% on average. Its competing phases and elements may have used any of our builds. Put on one zero, their energies agreed within 0.13 meV per atom in nine of ten, but about one magnetic run in fifty ended in another state."}, "notes": ["A learned potential took the relaxation's first steps, and DFT finished it. No distortion of lower symmetry was looked for, except any that an order of spins or orbitals brings, so the crystal may be unstable against one.", "The hull is built from a list of measured and predicted phases of these elements, in the same method. Most of those were relaxed by a learned potential and then loosely by DFT, which in a few left the potential's cell as it was.", "In our tests the cohesive energies of 22 transition metals missed by 0.4 eV per atom on average, and a compound carries its elements' errors in proportion.", "The states at the Fermi level are averaged over about 0.1 eV.", "A label such as Al1 counts that element's sites, in the structure's order.", "The formation energy is relative to antiferromagnetic δ-Mn (lower in r²SCAN than its usual form), ferromagnetic fcc Ni and fcc Al.", "Our list of phases has no other structure of this formula, so none was compared.", "r²SCAN can give a metal moments that are too large, or that the real one lacks, and can choose the wrong order."], "caution": "Some of these results are doubtful; see the notes after them.", "structure": {"cell": {"a": 2.83, "c": 9.317}, "sites": [["Mn", "1a", 0, 0, 0], ["Ni", "2g", 0, 0, 0.3445], ["Al", "1d", 0.5, 0.5, 0.5], ["Al", "2h", 0.5, 0.5, 0.1869]], "relaxed_in": "r²SCAN", "before_relaxation": {"source": "a calculated one from the Alexandria database", "space_group": "P4/mmm", "cell": {"a": 2.811, "c": 9.432}, "sites": [["Mn", "1a", 0, 0, 0], ["Ni", "2g", 0, 0, 0.3386], ["Al", "1d", 0.5, 0.5, 0.5], ["Al", "2h", 0.5, 0.5, 0.1774]]}}, "values": {"formation_energy_eV_per_atom": -0.551, "energy_above_hull_meV_per_atom": 8, "cohesive_energy_eV_per_atom": 4.44, "band_gap_eV": 0.0, "states_at_fermi_level_per_eV_per_atom": 0.42, "unenhanced_sommerfeld_coefficient_mJ_per_K2_per_mol_of_atoms": 0.99, "density_g_per_cm3": 5.64, "volume_Å3_per_atom": 12.44, "magnetic_order": "ferromagnetic", "kind_of_order_is_decided_in_this_method": false, "net_moment_μB_per_formula_unit": 2.94, "dimensions_of_bonding": 3, "is_polar": false, "nearest_neighbours_Å": {"Ni–Al": 2.47, "Mn–Al": 2.65}, "neighbours": {"Mn": "8 Al at 2.65 Å and 4 Mn at 2.83 Å", "Ni": "8 Al (4 at 2.47 and 4 at 2.48 Å) and 5 Ni (4 at 2.83 and 1 at 2.90 Å)", "Al1": "8 Ni at 2.47 Å and 6 Al (4 at 2.83 and 2 at 2.92 Å)", "Al2": "4 Ni at 2.48 Å, 4 Mn at 2.65 Å and 5 Al (4 at 2.83 and 1 at 2.92 Å)"}, "shortest_distances_of_other_pairs_Å": {"Mn–Ni": 3.21}, "lowest_mixture_of_other_formulas": [{"formula": "NiAl", "space_group": "Pm-3m", "share_of_atoms": 0.667, "formation_energy_eV_per_atom": -0.676, "structure_is_from": "the Materials Project"}, {"formula": "MnAl", "space_group": "P4/mmm", "share_of_atoms": 0.333, "formation_energy_eV_per_atom": -0.324, "structure_is_from": "the Materials Project"}], "energy_above_that_mixture_meV_per_atom": 8}, "notes_on_the_results": {"notes": ["The relaxed crystal is itself among the listed phases, one from Alexandria.", "The magnetic order is undecided, since the lowest states are too close to rank with confidence."]}, "run_times": {"relaxation_and_ground_state": ["The learned potential PET-OMat, first guess at the structure, which DFT may not use (6 atoms): 8 s on 4 vCPUs (AMD EPYC).", "r²SCAN single point, 10 runs (spin-polarised): from 6 s (6 atoms, 128 k-points) to 20 s (12 atoms, 242 k-points, light settings) on 4 vCPUs (AMD EPYC), summing to 2.2 min.", "r²SCAN single point, 6 runs (spin-polarised): from 7 s (12 atoms, 576 k-points) to 32 s (24 atoms, 128 k-points, light settings) on 16 vCPUs (Intel Xeon), summing to 2.0 min.", "r²SCAN relaxation (6 atoms, 484 k-points, spin-polarised, 7 steps): 22 s on 4 vCPUs (AMD EPYC).", "r²SCAN relaxation, 3 runs (spin-polarised): from 10 s (12 atoms, 576 k-points, 4 steps) to 44 s (24 atoms, 126 k-points, 7 steps) on 16 vCPUs (Intel Xeon), summing to 67 s.", "r²SCAN single point with band energies (6 atoms, 1,152 k-points, bands at 256 k-points, spin-polarised): 10 s on 16 vCPUs (AMD EPYC).", "Together these used 63 vCPU-minutes."]}}